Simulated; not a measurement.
{"material": "amorphous Sb₂₇Te₃₈Se₃₅", "family": "infrared chalcogenide glasses", "design": {"base": "Se", "second": "Sb", "second_percent": 27, "third": "Te", "third_percent": 38, "fourth": null, "fourth_percent": 0}, "nominal_atomic_percent": {"Sb": 27.0, "Se": 35.0, "Te": 38.0}, "method": "One cell of this glass, which learned potentials quenched from the melt and DFT then relaxed. One cell's values scatter about the glass's. The melts were cooled under a load, which was chosen to bring six trial glasses near their measured densities. So fast a quench leaves more disorder than a real glass has, and the composition may really crystallise or unmix. VASP then calculated the cells in r²SCAN+rVV10 at one k-point, without spin. A cell counts as relaxed if no force is over 0.15 eV/Å. A learned potential proposes how the ions follow a strain or a field, and directions in which it slides are pinned. That can leave one cell's modulus a fifth too high. The moduli are Voigt's averages, an upper bound. Neighbours are counted within 0.4 Å of the sum of their covalent radii but not across four-membered rings, and their means are over the atoms. The mean bond length averages each kind of bond's median. The formation energy is from the elements' crystals and molecules, whose runs had their own cutoff and k-meshes, with no correction. The electrons' responses are plain r²SCAN's. The spectrum is of independent electrons on a finer mesh, with the empty bands raised by HSE06's shift. Tauc's line is fitted where α is 100,000 to 400,000 per cm. The index is at 1550 nm, from that spectrum alone. The index leaves out the defects' absorption, below the Tauc gap or under 0.25 eV in r²SCAN. A nearly gapless cell's index can be a fifth from the others'.", "check_against_measurements": {"summary": "Against measurements on chalcogenide films and glasses, this method's mean error, and its root-mean-square error in a change, were: density 3% low and 4% (32 cases, and 1 with no value); Young's modulus 14% low and 20% (32 cases); index 7% high and 11% (18 cases); dielectric constant κ 4% high and 24% (8 cases, and 2 with no value); Tauc gap 22% low and 29% (27 cases). Over amorphous materials of all sorts, they were 1% high and 2% for 50 bond lengths, and 1% high and 13% for 53 coordination numbers. Between like materials the Tauc gap did no better than predicting no change. There were too few cases to judge dielectric constant κ. No formation energy or thermal conductivity was compared.", "properties": {"density": {"bar": "met", "least_change_taken_as_resolved": "10%"}, "Young's modulus": {"bar": "missed, with an error in a change of 20%, against a bar of 13% and 44% for predicting no change", "least_change_taken_as_resolved": "22%"}, "refractive index": {"bar": "missed, with an error in a change of 11%, against a bar of 3.5% and 22% for predicting no change", "least_change_taken_as_resolved": "13%"}, "mean bond length": {"bar": "missed, with an error in a change of 2.7% among films, against a bar of 2% and 22% for predicting no change", "least_change_taken_as_resolved": "4%"}, "mean coordination number": {"bar": "missed, with an error in a change of 13% (15% among films), against a bar of 10% and 69% for predicting no change", "least_change_taken_as_resolved": "17%"}}, "failed": {"Tauc gap, between like materials": "an error in a change of 29%, against a bar of 9% and 24% for predicting no change"}}, "atoms_in_the_cell": {"Sb": 26, "Se": 34, "Te": 37}, "density_g_per_cm3": 5.511, "youngs_modulus_gpa": 22.581, "mean_coordination": 2.536, "mean_bond_length_angstrom": 2.745, "formation_energy_ev_per_atom": -0.052, "refractive_index": 4.53, "tauc_gap_ev": 0.594, "bulk_modulus_gpa": 17.176, "shear_modulus_gpa": 8.815, "hse06_gap_between_levels_at_gamma_ev": 0.346, "failures": ["It gave no response to a field. Its gap in r²SCAN is under 0.25 eV, which is too narrow for a finite field."], "structure_from_the_learned_potential": {"cubic_cell_side_angstrom": 14.678, "positions_angstrom": {"Sb": [[5.005, 6.291, 7.177], [9.176, 11.966, 4.293], [8.667, 5.663, 13.815], [8.705, 9.518, 12.543], [8.096, 3.919, 6.265], [7.418, 12.227, 0.939], [11.608, 3.012, 8.107], [7.616, 10.632, 8.61], [0.443, 9.869, 9.586], [1.463, 6.842, 4.68], [4.599, 0.888, 11.231], [10.217, 0.561, 10.498], [4.847, 3.196, 14.377], [11.394, 1.131, 4.623], [13.444, 1.615, 11.59], [8.779, 5.122, 10.042], [0.524, 0.95, 3.057], [1.464, 4.919, 1.382], [4.703, 4.657, 3.66], [12.295, 4.845, 13.554], [7.646, 1.852, 2.769], [6.796, 14.238, 7.052], [5.499, 10.976, 5.199], [13.959, 8.204, 13.555], [10.742, 8.529, 7.059], [13.813, 12.181, 12.274]], "Se": [[13.16, 11.852, 9.819], [8.326, 9.138, 6.435], [0.755, 14.447, 11.693], [6.807, 0.193, 9.836], [10.69, 3.051, 11.099], [6.936, 13.321, 4.36], [9.211, 1.841, 7.377], [8.168, 10.301, 2.562], [1.195, 10.5, 12.021], [8.859, 12.786, 7.814], [6.202, 2.365, 4.921], [11.737, 14.583, 12.575], [9.791, 3.009, 3.674], [13.164, 6.529, 0.72], [4.921, 12.369, 7.345], [12.764, 3.039, 5.75], [8.88, 11.983, 13.452], [3.362, 6.592, 2.182], [12.008, 9.943, 13.281], [12.22, 0.474, 8.791], [10.279, 3.933, 0.189], [14.305, 13.734, 4.663], [2.659, 2.264, 12.939], [9.663, 10.114, 10.179], [6.14, 4.046, 8.089], [3.463, 9.219, 6.204], [0.107, 4.895, 3.641], [6.216, 6.484, 4.895], [6.982, 7.227, 10.182], [12.741, 1.615, 2.427], [12.946, 8.398, 10.002], [10.166, 6.549, 11.815], [10.021, 5.677, 7.848], [3.05, 2.785, 1.822]], "Te": [[3.507, 11.525, 3.25], [3.662, 14.236, 2.667], [2.801, 4.786, 6.174], [0.996, 14.101, 9.031], [14.236, 7.341, 6.844], [11.546, 7.117, 4.666], [6.5, 12.513, 11.103], [5.708, 0.247, 14.116], [14.441, 10.232, 6.321], [1.798, 6.066, 12.787], [5.188, 5.58, 10.891], [2.832, 1.575, 8.85], [3.827, 9.609, 8.731], [10.176, 13.724, 2.337], [11.788, 11.699, 0.713], [3.763, 12.833, 11.042], [5.807, 9.745, 12.279], [1.758, 13.361, 6.071], [11.951, 9.79, 2.684], [4.439, 6.208, 13.643], [0.973, 9.745, 0.451], [5.169, 10.533, 0.175], [11.875, 11.19, 6.49], [6.942, 3.287, 12.145], [9.604, 7.898, 0.698], [0.209, 14.264, 0.589], [3.517, 0.71, 5.427], [0.039, 9.607, 3.101], [14.063, 2.759, 14.173], [6.9, 4.391, 1.638], [2.7, 13.265, 14.67], [9.176, 6.769, 3.176], [2.385, 7.561, 9.863], [2.024, 3.625, 10.856], [13.765, 6.042, 10.562], [8.264, 1.267, 13.729], [14.326, 4.578, 8.269]]}}, "structure_relaxed_by_dft": {"cubic_cell_side_angstrom": 14.714, "positions_angstrom": {"Sb": [[5.141, 6.779, 7.148], [9.34, 12.28, 3.962], [8.771, 5.675, 13.929], [8.469, 9.483, 12.519], [8.294, 4.045, 6.262], [7.394, 12.407, 0.754], [11.535, 2.619, 8.277], [7.632, 10.645, 8.592], [0.147, 9.772, 9.669], [1.571, 6.671, 4.87], [4.641, 1.134, 11.083], [10.063, 0.216, 10.9], [4.812, 3.315, 14.436], [11.347, 1.06, 4.591], [13.411, 1.395, 11.591], [8.611, 5.01, 9.891], [0.547, 1.057, 3.314], [1.378, 4.87, 1.482], [4.772, 4.519, 3.838], [12.262, 4.891, 13.498], [7.713, 1.896, 2.901], [6.914, 14.302, 7.171], [5.82, 11.228, 4.977], [14.206, 8.25, 13.58], [10.784, 8.39, 7.052], [14.035, 12.184, 12.386]], "Se": [[13.146, 11.859, 9.966], [8.404, 9.14, 6.421], [0.799, 14.461, 11.649], [6.977, 0.305, 9.826], [10.407, 2.765, 11.167], [7.01, 13.521, 4.288], [9.279, 1.729, 7.126], [8.074, 10.547, 2.461], [1.325, 10.502, 11.894], [8.949, 12.75, 7.769], [6.219, 2.437, 5.082], [11.832, 14.445, 12.83], [9.876, 3.075, 3.694], [13.138, 6.592, 0.604], [5.085, 12.356, 7.251], [12.999, 2.462, 6.067], [8.903, 11.929, 13.4], [3.289, 6.574, 2.167], [12.143, 9.983, 13.255], [11.955, 0.118, 9.031], [10.384, 3.969, 0.298], [14.417, 13.515, 4.357], [2.757, 2.438, 12.714], [9.618, 10.1, 10.241], [6.565, 4.179, 8.29], [3.763, 9.001, 6.221], [0.237, 4.699, 3.881], [6.267, 6.482, 4.834], [7.197, 7.325, 10.456], [12.831, 1.85, 2.585], [12.789, 8.138, 10.094], [10.533, 6.414, 12.118], [10.179, 5.507, 7.86], [3.001, 2.77, 1.765]], "Te": [[3.494, 11.616, 3.316], [3.51, 14.263, 2.511], [3.131, 4.854, 6.522], [0.784, 14.109, 8.842], [14.32, 7.206, 6.922], [11.596, 6.989, 4.653], [6.484, 12.632, 11.078], [5.683, 0.435, 13.939], [14.661, 10.18, 6.497], [1.91, 6.075, 13.039], [5.135, 6.033, 11.24], [2.57, 1.59, 8.65], [3.616, 9.841, 8.677], [10.07, 14.057, 1.942], [11.943, 11.568, 0.66], [3.784, 13.079, 10.758], [5.603, 9.976, 12.226], [1.693, 13.356, 6.053], [11.923, 9.778, 2.674], [4.351, 6.433, 14.188], [0.966, 9.882, 0.662], [5.052, 10.715, 0.119], [12.115, 11.075, 6.641], [6.754, 3.459, 12.083], [9.466, 7.954, 0.762], [0.02, 0.022, 0.637], [3.388, 0.699, 5.417], [0.001, 9.145, 3.104], [14.243, 2.573, 14.157], [6.907, 4.398, 1.715], [2.466, 13.708, 14.476], [9.139, 6.973, 3.32], [2.322, 7.663, 9.724], [1.757, 3.53, 10.519], [13.94, 5.959, 10.634], [8.25, 1.467, 13.613], [14.204, 4.532, 8.23]]}}, "run_times": ["melt and quench on a learned NEP in LAMMPS, and an anneal on PET-MAD-S 1.6, 6 runs (97 to 103 atoms): 1,283 to 1,475 s each on 4 vCPUs (AMD EPYC).", "r²SCAN+rVV10 relaxation in VASP, 6 runs (97 to 103 atoms): 774 to 3,331 s each on 16 vCPUs (AMD EPYC, Intel Xeon).", "r²SCAN response to a field in VASP, with no result, 3 runs: 58 to 152 s each on 16 vCPUs (AMD EPYC, Intel Xeon).", "r²SCAN+rVV10 elastic constants in VASP, 6 runs (97 to 103 atoms): 953 to 2,468 s each on 16 vCPUs (AMD EPYC, Intel Xeon).", "HSE06 levels in VASP, 4 runs (97 to 103 atoms): 189 to 272 s each on 16 vCPUs (AMD EPYC, Intel Xeon).", "r²SCAN optical spectrum in VASP, 4 runs (97 to 103 atoms): 490 to 891 s each on 16 vCPUs (AMD EPYC).", "r²SCAN response to a field in VASP (103 atoms): 8,134 s on 16 vCPUs (AMD EPYC).", "r²SCAN+rVV10 force constants in VASP (103 atoms): 855 s on 16 vCPUs (Intel Xeon)."]}